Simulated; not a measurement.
{"formula": "CsBiGeS4", "space_group": "P2_1/c", "property": "relaxed structure and ground state", "method": {"name": "r²SCAN", "program": "ABINIT 10.8.3", "in_general": "The crystal is relaxed with density functional theory in ABINIT, a plane-wave PAW code, using r²SCAN, a meta-GGA functional, with spin. DFT starts from a learned potential's guess (PET-MAD or PET-OMat) where that lies near the starting structure, and from the starting structure too where the guess goes far. A few collinear magnetic orders are tried wherever a moment survives, and the relaxation keeps the starting symmetry unless such an order lowers it. All this is at 0 K, for perfectly ordered crystals, without zero-point energy, spin–orbit coupling, a Hubbard U or long-range dispersion forces. ABINIT's PAW files are the JTH set, which was made with PBE.", "caveats": ["Spin–orbit coupling, which is left out, may narrow this gap. In our tests on 266 insulators with bismuth, pooled over methods from PBE and r²SCAN to hybrids and G₀W₀, it took 0.45 eV off the gap in the median, and up to 1.7."]}, "structure": {"cell": {"a": 6.656, "b": 6.985, "c": 19.363, "beta": 111.79}, "sites": [["Cs", "4e", 0.2163, 0.249, 0.4667], ["Bi", "4e", 0.3162, 0.6928, 0.2763], ["Ge", "4e", 0.1219, 0.2227, 0.663], ["S", "4e", 0.1494, 0.162, 0.78], ["S", "4e", 0.2245, 0.749, 0.4064], ["S", "4e", 0.298, 0.5199, 0.1396], ["S", "4e", 0.3013, 0.0174, 0.1519]], "relaxed_in": "r²SCAN", "starting_structure": "a measured one from the Crystallography Open Database", "before_relaxation": {"space_group": "P2_1/c", "cell": {"a": 6.547, "b": 6.928, "c": 18.888, "beta": 110.17}, "sites": [["Cs", "4e", 0.2272, 0.2452, 0.4649], ["Bi", "4e", 0.3212, 0.6867, 0.2776], ["Ge", "4e", 0.1243, 0.2187, 0.6595], ["S", "4e", 0.1519, 0.1623, 0.779], ["S", "4e", 0.2212, 0.7455, 0.409], ["S", "4e", 0.2991, 0.5276, 0.1351], ["S", "4e", 0.3047, 0.0183, 0.148]]}}, "values": {"volume_Å3_per_atom": 29.86, "density_g_per_cm3": 4.31, "formation_energy_eV_per_atom": -0.774, "band_gap_eV": 2.25, "least_direct_gap_eV": 2.38, "magnetic_order": "none"}, "measured": ["Measured at 153 K: a = 6.547 Å, b = 6.928 Å, c = 18.888 Å and β = 110.17° (Yao et al., Inorganic Chemistry, 2002; COD 4319065). The relaxed volume is 4.0% larger. In the measured cell, the relaxed fractional coordinates put every atom within 0.11 Å of its measured place."], "notes_on_the_results": {"notes": ["Relaxed CsBiGeS₄: space group P2_1/c, 28 atoms in the primitive cell, 29.86 Å³ per atom, 4.31 g/cm³", "Neighbours: Cs has 8 S at 3.53 to 3.85 Å [1 more S at 4.47 Å]. Bi has 7 S at 2.70 to 3.37 Å. Ge has 4 S (2 at 2.20, 1 at 2.23 and 1 at 2.25 Å) [GeS₄ tetrahedron, angles 102 to 117°]. S1 has 1 Ge at 2.25 Å, 2 Bi at 2.73 and 3.05 Å and 1 Cs at 3.53 Å. S2 has 1 Ge at 2.20 Å, 1 Bi at 2.83 Å (Ge–S–Bi 90°) and 3 Cs (1 at 3.62 and 2 at 3.69 Å). S3 and S4 have 1 Ge at 2.20 to 2.23 Å, 2 Bi (1 at 2.70 to 2.87 and 1 at 3.28 to 3.37 Å) and 2 Cs at 3.65 to 3.85 Å. The shortest Bi–Ge distance is 3.53 Å.", "Formation energy: −0.774 eV per atom, from bcc Cs (space group Im-3m), rhombohedral Bi (space group R-3m), Ge (space group Fd-3m) and orthorhombic S₈ (space group Fddd).", "Magnetism: no moments survive from a start with parallel spins.", "Band gap (r²SCAN): 2.25 eV, indirect, from a point near k = (0.24, 0.17, 0.08) to the zone-boundary point k = (0.5, 0, −1). At their nearest, the two edges' k-points lie 0.30 Å⁻¹ apart. The least direct gap is 2.38 eV, at the zone-boundary point k = (0.5, 0, −1). Spin–orbit coupling, which is left out, may narrow this gap. In our tests on 266 insulators with bismuth, pooled over methods from PBE and r²SCAN to hybrids and G₀W₀, it took 0.45 eV off the gap in the median, and up to 1.7. Here k is in the reciprocal axes of the conventional cell."]}, "run_times": {"this_calculation": ["ABINIT, r²SCAN single point, 2 runs (28 atoms): 8.8 min (9 k-points, spin-polarised, light settings) and 15 min (32 k-points) on 16 vCPUs.", "The learned potential PET-OMat, finite-difference Hessian to precondition DFT's relaxation (28 atoms): 10 s on 4 vCPUs (Intel Xeon).", "ABINIT, r²SCAN relaxation (28 atoms, 9 k-points, 4 steps): 20 min on 16 vCPUs (Intel Xeon).", "ABINIT, r²SCAN single point with band energies (28 atoms, 12 k-points, bands at 83 k-points): 29 min on 16 vCPUs (Intel Xeon).", "Together these used 19 vCPU-hours."]}}